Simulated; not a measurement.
{"film": "amorphous SiOₓ with x = 1.75", "gas": "HF", "bond": "Si–Si", "reaction": "Si–Si + HF → Si–F + H–Si", "method": "Plane-wave PAW DFT in VASP 6.6.1, at Γ, in fixed periodic cells with one molecule and no spin. The learned potential PET-MAD, with D3(BJ), proposed paths from each bond's roomiest sides, chose the bonds that DFT repeats, and chose the optimiser's steps. r²SCAN+rVV10 converged every minimum and saddle on its own forces at 400 eV, and relaxed down both sides of each saddle. Vibrations, and the energies that an outcome or a doubt quotes, are also at those settings. The other energies are single points at those structures, at 600 eV and with harder PAW datasets for most non-metals, in r²SCAN+rVV10, r²SCAN, rev-vdW-DF2 and PBE0-D3(BJ), of which the last three may prefer other structures. The top and the products were also tried as a triplet and with opposed spins, in r²SCAN+rVV10.", "cells": "The film is modelled by 5 periodic cells, with no surface, which were chosen from 12 for a low energy and a wide gap. Each was built from chosen groups, with no dangling bond, by Wooten, Winer and Weaire's bond switching on our own rough springs, at a chosen 2.2 g/cm³, so its chemistry is assumed, and a deposited film has more defects. The learned potential PET-MAD-S 1.6 then relaxed each, with or without a brief anneal, and kept whichever of 30 or more local disturbances lowered it, and r²SCAN+rVV10 relaxed it to zero stress. This record uses 3 of them, with their atoms relaxed again in VASP.", "atoms_in_a_cell": {"Si": 40, "O": 70}, "check_against_measurements": "These reactions missed our check against the literature, which is thin, and covers only H₂O and H₂ at Si–O, Ge–O, Si–Si and Si–N. With zero-point energies, r²SCAN+rVV10's lowest energies of reaction were 0.5 to 1.6 eV under four measured enthalpies, in silica, a sodium silicate and amorphous silicon, with one sign right. That mean error of 1.1 eV, or 530% of their size, misses both our first mark of 35% and the looser 0.3 eV that replaced it. Looking afterwards, we found each measured value between our lowest and typical ones, so these quickly made cells' most strained bonds are probably weaker than those that such measurements see. Only two of three measured orders were right, as H₂ came out harder to free from silicon than from its nitride. Two barriers met their mark of 25% on average, which says little: H₂'s release from silicon was 36% too high, and SiO₂'s typical barrier for H₂O matched a value that a model only extrapolates from the growth of cracks.", "known_errors": "In 14 such reactions of small molecules, all four functionals put the top too low against CCSD(T), by 0.16 to 0.23 eV on average (12 to 18%). So their agreement doesn't bound the error, and a rate may be 10³ to 10⁴ times too high at 25 °C, though tunnelling would raise the true one. Their energies of reaction were 0.03 to 0.05 eV off (4 to 8%). At 26 bonds in films, none of them a sulphide or selenide, our second DFT code agreed in r²SCAN+rVV10 to about 0.01 eV (1 to 2%). So did a 2×2×2 mesh, but for In₂O₃ and silicon's Si–Si, where it was 0.05 to 0.08 eV higher (3 to 13%). The search can miss the molecule's lowest pose near a bond, which leaves a barrier too low. The rest is by the learned potential. In a cell twice as wide, tops moved by 0.05 eV on average (3%) and products by 0.08 eV (13%), mostly down. The choice of random bonds leaves a typical value unsure by about 0.2 eV (11% of a top, and 27% of an energy of reaction), and a lowest value depends on these cells' few most strained bonds. In eight cases of silicon's compounds with no metal, a search with twice the effort moved no lowest or median top or energy of reaction by over 0.07 eV (7% of their mean size).", "definitions": "The molecule H–Y splits across one of the film's bonds M–X, to give M–Y and X–H. Here M is Si, X is Si, and Y is the molecule's F. Energies over the free gas include the strain of making room in a cell of fixed volume, which a surface would spare, and which can outweigh the bonds' own energies in a dense film or for a large molecule. The molecule reacts alone, inside the film. A second molecule, a surface, a charge or a radical can lower the barrier greatly. Other reactions, as where H goes to an atom that isn't bonded to M, weren't searched, and may be easier or end lower. These products too may lie lower once they have moved further apart. The top is the path's highest saddle, and the barrier counts from the lowest minimum found before it, which is usually the intact molecule near the bond or bound to M. Its way through the film to that minimum isn't included, and may be the slower step. The potential also proposed other forms of the molecule and of the products near the path's two ends, and the ways between those and the path weren't followed. The energy of reaction is that of the products' lowest form found. Where the film relaxed lower once the gas was taken away, energies count from that. Rates are for one bond, by harmonic transition-state theory, with no tunnelling or back reaction. Only the molecule, M, X and X's own H vibrate, none more softly than 60 cm⁻¹. A prefactor goes with the barrier as given, and so holds the zero-point term. The rate at 1 bar is the rate once there times the chance that a molecule is there, in equilibrium with an ideal gas, and free energies have each gas at 1 bar. The film needn't last at these temperatures.", "search": "The cells have 60 such bonds, counting each from both ends. The potential searched 24 at random, and 23 more whose tops or products were their cell's lowest in a quicker look at the rest. At the random ones it found products that didn't last at 12 and a saddle at 12. Those counts aren't DFT's.", "summary_eV": {"the lowest top over the free gas": {"r²SCAN+rVV10": 0.98, "r²SCAN": 1.13, "rev-vdW-DF2": 1.1, "PBE0-D3(BJ)": 1.32, "note": "The path's stretches weren't all joined by saddles' own descents, so it may have a further hump."}, "the barrier at the bond with the lowest top": {"r²SCAN+rVV10": 1.51, "r²SCAN": 1.51, "rev-vdW-DF2": 1.5, "PBE0-D3(BJ)": 1.69, "note": "The path's stretches weren't all joined by saddles' own descents, so it may have a further hump."}, "the lowest energy of reaction": {"r²SCAN+rVV10": -1.98, "r²SCAN": -1.85, "rev-vdW-DF2": -1.62, "PBE0-D3(BJ)": -1.74}, "a typical top over the free gas": {"r²SCAN+rVV10": 1.48, "r²SCAN": 1.63, "rev-vdW-DF2": 1.56, "PBE0-D3(BJ)": 1.76, "note": "It's over 3 bonds. The potential found a path of this reaction's own at only 12 of 24 random bonds."}, "a typical barrier": {"r²SCAN+rVV10": 1.81, "r²SCAN": 1.82, "rev-vdW-DF2": 1.78, "PBE0-D3(BJ)": 1.98, "note": "It's over 3 bonds. The potential found a path of this reaction's own at only 12 of 24 random bonds."}, "a typical energy of reaction": {"r²SCAN+rVV10": -0.95, "r²SCAN": -0.81, "rev-vdW-DF2": -0.68, "PBE0-D3(BJ)": -0.68, "note": "It's over 3 bonds. The potential found a path of this reaction's own at only 12 of 24 random bonds."}}, "methods_agree_on": {"the sign of the lowest energy of reaction": true, "the sign of a typical energy of reaction": true, "the order of the bonds' tops": true, "the order of their energies of reaction": true}, "bonds": [{"cell": 1, "atoms_M_and_X": [6, 32], "chosen_for": "a low top", "outcome": "The path has one saddle. The products' lowest form is 0.79 eV under the path's own end.", "over_the_free_gas_and_the_bare_film_eV": {"before the top": {"r²SCAN+rVV10": 0.08, "r²SCAN": 0.25, "rev-vdW-DF2": 0.27, "PBE0-D3(BJ)": 0.26}, "top": {"r²SCAN+rVV10": 1.1, "r²SCAN": 1.26, "rev-vdW-DF2": 1.26, "PBE0-D3(BJ)": 1.4}, "products": {"r²SCAN+rVV10": -1.21, "r²SCAN": -1.06, "rev-vdW-DF2": -0.87, "PBE0-D3(BJ)": -0.95}}, "barrier_eV": {"r²SCAN+rVV10": 1.02, "r²SCAN": 1.0, "rev-vdW-DF2": 0.99, "PBE0-D3(BJ)": 1.14}, "r²SCAN+rVV10": {"zero-point_energies_to_add_eV": {"before the top": 0.09, "top": -0.03, "products": 0.09}, "top's_imaginary_wavenumber_with_the_rest_of_the_film_held_per_cm": 787, "bare_film": {"M's_neighbours_Å": "O 1.62, O 1.62, O 1.63, Si 2.29", "X's_neighbours_Å": "O 1.61, O 1.62, O 1.63, Si 2.29", "angles_at_X_from_M_degrees": [100, 109, 120], "distances_Å": {"M–X": 2.29}, "Bader_charges": {"M": 2.51, "X": 2.43}, "gap_at_Γ_eV": {"r²SCAN+rVV10": 5.02, "PBE0-D3(BJ)": 6.75}}, "before the top": {"distances_Å": {"M–X": 2.29, "M–Y": 2.53, "Y–H": 0.96, "X–H": 2.44}, "Bader_charges": {"M": 2.74, "X": 2.19, "Y": -0.81, "H": 0.76}, "Y's_neighbours_Å": "H 0.96", "gap_at_Γ_eV": {"r²SCAN+rVV10": 4.98, "PBE0-D3(BJ)": 6.72}}, "top": {"distances_Å": {"M–X": 2.56, "M–Y": 2.22, "Y–H": 1.27, "X–H": 1.74}, "Bader_charges": {"M": 3.1, "X": 2.96, "Y": -0.74, "H": -0.49}, "other_bonds_changed": {"made": {"Si(M)–H(H)": 1}}, "gap_at_Γ_eV": {"r²SCAN+rVV10": 4.96, "PBE0-D3(BJ)": 6.69}}, "products": {"distances_Å": {"M–X": 3.59, "M–Y": 1.59, "Y–H": 4.06, "X–H": 1.44}, "Bader_charges": {"M": 3.28, "X": 3.13, "Y": -0.86, "H": -0.67}, "Y's_neighbours_Å": "Si 1.59", "gap_at_Γ_eV": {"r²SCAN+rVV10": 4.99, "PBE0-D3(BJ)": 6.71}}, "atoms_about_M_at_the_top_Å": "Si(M) 0.00 0.00 0.00; O -0.21 1.49 0.54; O 0.44 -0.87 1.28; O -1.16 -0.87 -0.71; H(H) 0.97 0.40 -1.31; F(Y) 0.09 1.03 -1.96; Si(X) 2.44 -0.32 -0.70; Si -2.22 -0.60 -1.92; O 2.99 -0.09 0.78; O 2.50 -1.83 -1.27; O -2.70 0.93 -1.79; O 0.74 -1.59 -3.23; O 3.23 0.63 -1.71; O -1.67 -0.86 -3.44; Si 2.07 -2.35 -2.75; Si -0.25 -0.82 -4.24; O 0.28 0.65 -4.57; O -1.65 2.31 -3.84; O 0.93 3.04 -3.61; Si -0.15 2.20 -4.45", "rates": {"25 °C": {"log10_prefactor_per_s": 14.6, "log10_rate_once_there_per_s": -2.6, "log10_rate_at_1_bar_per_s": -12.3, "its_range_over_the_methods": [-17.4, -12.3], "free_energy_of_reaction_eV": -0.69}, "400 °C": {"log10_prefactor_per_s": 13.7, "log10_rate_once_there_per_s": 6.1, "log10_rate_at_1_bar_per_s": -2.4, "its_range_over_the_methods": [-4.7, -2.4], "free_energy_of_reaction_eV": -0.09}, "900 °C": {"log10_prefactor_per_s": 13.4, "log10_rate_once_there_per_s": 9.0, "log10_rate_at_1_bar_per_s": 1.1, "its_range_over_the_methods": [-0.2, 1.1], "free_energy_of_reaction_eV": 0.7}}}}, {"cell": 1, "atoms_M_and_X": [18, 23], "chosen_for": "being typical", "outcome": "The path has one saddle. The barrier counts from another minimum of the molecule's, which lies 0.06 eV under the path's start.", "over_the_free_gas_and_the_bare_film_eV": {"before the top": {"r²SCAN+rVV10": -0.09, "r²SCAN": 0.08, "rev-vdW-DF2": 0.1, "PBE0-D3(BJ)": 0.09}, "top": {"r²SCAN+rVV10": 1.77, "r²SCAN": 1.95, "rev-vdW-DF2": 1.86, "PBE0-D3(BJ)": 2.12}, "products": {"r²SCAN+rVV10": -0.75, "r²SCAN": -0.59, "rev-vdW-DF2": -0.49, "PBE0-D3(BJ)": -0.46}}, "barrier_eV": {"r²SCAN+rVV10": 1.86, "r²SCAN": 1.87, "rev-vdW-DF2": 1.76, "PBE0-D3(BJ)": 2.04}, "r²SCAN+rVV10": {"zero-point_energies_to_add_eV": {"before the top": 0.08, "top": -0.03, "products": 0.08}, "top's_imaginary_wavenumber_with_the_rest_of_the_film_held_per_cm": 893, "bare_film": {"M's_neighbours_Å": "O 1.61, O 1.62, O 1.62, Si 2.32", "X's_neighbours_Å": "O 1.64, O 1.65, Si 2.32, Si 2.32", "angles_at_X_from_M_degrees": [106, 106, 117], "distances_Å": {"M–X": 2.32}, "Bader_charges": {"M": 2.26, "X": 1.89}, "gap_at_Γ_eV": {"r²SCAN+rVV10": 5.02, "PBE0-D3(BJ)": 6.75}}, "before the top": {"distances_Å": {"M–X": 2.32, "M–Y": 2.82, "Y–H": 0.96, "X–H": 4.36}, "Bader_charges": {"M": 2.38, "X": 1.87, "Y": -0.81, "H": 0.76}, "Y's_neighbours_Å": "H 0.96", "gap_at_Γ_eV": {"r²SCAN+rVV10": 5.09, "PBE0-D3(BJ)": 6.82}}, "top": {"distances_Å": {"M–X": 2.66, "M–Y": 2.1, "Y–H": 1.28, "X–H": 1.72}, "Bader_charges": {"M": 3.06, "X": 1.99, "Y": -0.73, "H": -0.49}, "other_bonds_changed": {"made": {"Si(M)–H(H)": 1}}, "gap_at_Γ_eV": {"r²SCAN+rVV10": 4.93, "PBE0-D3(BJ)": 6.62}}, "products": {"distances_Å": {"M–X": 3.25, "M–Y": 1.6, "Y–H": 2.29, "X–H": 1.47}, "Bader_charges": {"M": 3.27, "X": 2.33, "Y": -0.86, "H": -0.68}, "Y's_neighbours_Å": "Si 1.60", "gap_at_Γ_eV": {"r²SCAN+rVV10": 5.55, "PBE0-D3(BJ)": 7.31}}, "atoms_about_M_at_the_top_Å": "Si(M) 0.00 0.00 0.00; O 0.13 -1.56 0.34; O 0.61 1.04 1.06; O -1.62 0.28 0.04; H(H) 1.02 0.17 -1.28; F(Y) 2.01 -0.23 -0.57; Si(X) 0.07 0.96 -2.48; Si -2.71 0.21 1.27; Si 1.94 1.95 1.26; O -0.71 2.35 -2.19; O -0.83 -0.10 -3.32; O 2.78 2.36 -0.07; Si 2.18 1.46 -3.31; O 3.20 0.24 -2.94; O 3.18 -2.32 -1.89; Si -1.82 0.15 -4.60", "rates": {"25 °C": {"log10_prefactor_per_s": 14.5, "log10_rate_once_there_per_s": -16.9, "log10_rate_at_1_bar_per_s": -23.7, "its_range_over_the_methods": [-29.7, -23.7], "free_energy_of_reaction_eV": -0.25}, "400 °C": {"log10_prefactor_per_s": 13.5, "log10_rate_once_there_per_s": -0.4, "log10_rate_at_1_bar_per_s": -7.5, "its_range_over_the_methods": [-10.1, -7.5], "free_energy_of_reaction_eV": 0.35}, "900 °C": {"log10_prefactor_per_s": 13.2, "log10_rate_once_there_per_s": 5.3, "log10_rate_at_1_bar_per_s": -1.8, "its_range_over_the_methods": [-3.3, -1.8], "free_energy_of_reaction_eV": 1.13}}}}, {"cell": 2, "atoms_M_and_X": [15, 31], "chosen_for": "being typical", "outcome": "The path has one saddle.", "over_the_free_gas_and_the_bare_film_eV": {"before the top": {"r²SCAN+rVV10": -0.38, "r²SCAN": -0.26, "rev-vdW-DF2": -0.32, "PBE0-D3(BJ)": -0.3}, "top": {"r²SCAN+rVV10": 1.45, "r²SCAN": 1.58, "rev-vdW-DF2": 1.55, "PBE0-D3(BJ)": 1.68}, "products": {"r²SCAN+rVV10": -1.16, "r²SCAN": -1.02, "rev-vdW-DF2": -0.88, "PBE0-D3(BJ)": -0.91}}, "barrier_eV": {"r²SCAN+rVV10": 1.83, "r²SCAN": 1.84, "rev-vdW-DF2": 1.86, "PBE0-D3(BJ)": 1.98}, "r²SCAN+rVV10": {"zero-point_energies_to_add_eV": {"before the top": 0.07, "top": -0.04, "products": 0.09}, "top's_imaginary_wavenumber_with_the_rest_of_the_film_held_per_cm": 969, "bare_film": {"M's_neighbours_Å": "O 1.64, O 1.64, O 1.65, Si 2.38", "X's_neighbours_Å": "O 1.63, O 1.63, O 1.65, Si 2.38", "angles_at_X_from_M_degrees": [109, 110, 117], "distances_Å": {"M–X": 2.38}, "Bader_charges": {"M": 2.52, "X": 2.4}, "gap_at_Γ_eV": {"r²SCAN+rVV10": 4.66, "PBE0-D3(BJ)": 6.37}}, "before the top": {"distances_Å": {"M–X": 2.38, "M–Y": 3.56, "Y–H": 0.95, "X–H": 2.84}, "Bader_charges": {"M": 2.59, "X": 2.33, "Y": -0.78, "H": 0.74}, "Y's_neighbours_Å": "H 0.95", "gap_at_Γ_eV": {"r²SCAN+rVV10": 4.66, "PBE0-D3(BJ)": 6.38}}, "top": {"distances_Å": {"M–X": 2.72, "M–Y": 1.99, "Y–H": 1.2, "X–H": 1.77}, "Bader_charges": {"M": 3.08, "X": 2.64, "Y": -0.74, "H": -0.11}, "other_bonds_changed": {"made": {"Si(M)–H(H)": 1}}, "gap_at_Γ_eV": {"r²SCAN+rVV10": 4.68, "PBE0-D3(BJ)": 6.39}}, "products": {"distances_Å": {"M–X": 3.45, "M–Y": 1.6, "Y–H": 2.31, "X–H": 1.45}, "Bader_charges": {"M": 3.27, "X": 3.12, "Y": -0.86, "H": -0.65}, "Y's_neighbours_Å": "Si 1.60", "gap_at_Γ_eV": {"r²SCAN+rVV10": 4.78, "PBE0-D3(BJ)": 6.5}}, "atoms_about_M_at_the_top_Å": "Si(M) 0.00 0.00 0.00; O 1.20 -0.12 -1.09; O 0.25 0.53 1.53; O -0.38 -1.60 0.09; H(H) -1.09 1.21 -0.56; F(Y) -0.10 1.88 -0.64; Si(X) -2.67 0.50 -0.18; O -3.17 0.60 1.37; O -1.24 2.72 1.85; O -2.98 1.84 -1.05; O -3.52 -0.65 -0.94; Si -5.09 -0.77 -1.37", "rates": {"25 °C": {"log10_prefactor_per_s": 13.6, "log10_rate_once_there_per_s": -17.3, "log10_rate_at_1_bar_per_s": -18.2, "its_range_over_the_methods": [-22.1, -18.2], "free_energy_of_reaction_eV": -0.65}, "400 °C": {"log10_prefactor_per_s": 12.6, "log10_rate_once_there_per_s": -1.1, "log10_rate_at_1_bar_per_s": -5.0, "its_range_over_the_methods": [-6.7, -5.0], "free_energy_of_reaction_eV": -0.04}, "900 °C": {"log10_prefactor_per_s": 12.2, "log10_rate_once_there_per_s": 4.4, "log10_rate_at_1_bar_per_s": -0.4, "its_range_over_the_methods": [-1.4, -0.4], "free_energy_of_reaction_eV": 0.74}}}}, {"cell": 2, "atoms_M_and_X": [22, 10], "chosen_for": "low products", "outcome": "The path has one saddle. The barrier counts from another minimum of the molecule's, which lies 0.15 eV under the path's start. The products' lowest form is 1.14 eV under the path's own end.", "over_the_free_gas_and_the_bare_film_eV": {"before the top": {"r²SCAN+rVV10": -0.51, "r²SCAN": -0.36, "rev-vdW-DF2": -0.42, "PBE0-D3(BJ)": -0.4}, "top": {"r²SCAN+rVV10": 1.16, "r²SCAN": 1.31, "rev-vdW-DF2": 1.29, "PBE0-D3(BJ)": 1.41}, "products": {"r²SCAN+rVV10": -1.98, "r²SCAN": -1.85, "rev-vdW-DF2": -1.62, "PBE0-D3(BJ)": -1.74}}, "barrier_eV": {"r²SCAN+rVV10": 1.67, "r²SCAN": 1.66, "rev-vdW-DF2": 1.72, "PBE0-D3(BJ)": 1.81}, "r²SCAN+rVV10": {"zero-point_energies_to_add_eV": {"before the top": 0.07, "top": -0.03, "products": 0.07}, "top's_imaginary_wavenumber_with_the_rest_of_the_film_held_per_cm": 890, "bare_film": {"M's_neighbours_Å": "O 1.62, O 1.63, O 1.63, Si 2.35", "X's_neighbours_Å": "O 1.63, O 1.64, O 1.64, Si 2.35", "angles_at_X_from_M_degrees": [106, 111, 113], "distances_Å": {"M–X": 2.35}, "Bader_charges": {"M": 2.36, "X": 2.55}, "gap_at_Γ_eV": {"r²SCAN+rVV10": 4.66, "PBE0-D3(BJ)": 6.37}}, "before the top": {"distances_Å": {"M–X": 2.35, "M–Y": 3.59, "Y–H": 0.95, "X–H": 3.91}, "Bader_charges": {"M": 2.37, "X": 2.54, "Y": -0.8, "H": 0.76}, "Y's_neighbours_Å": "H 0.95", "gap_at_Γ_eV": {"r²SCAN+rVV10": 4.67, "PBE0-D3(BJ)": 6.38}}, "top": {"distances_Å": {"M–X": 2.63, "M–Y": 2.1, "Y–H": 1.24, "X–H": 1.74}, "Bader_charges": {"M": 3.1, "X": 2.87, "Y": -0.73, "H": -0.41}, "other_bonds_changed": {"made": {"Si(M)–H(H)": 1}}, "gap_at_Γ_eV": {"r²SCAN+rVV10": 4.68, "PBE0-D3(BJ)": 6.4}}, "products": {"distances_Å": {"M–X": 3.94, "M–Y": 1.58, "Y–H": 4.32, "X–H": 1.47}, "Bader_charges": {"M": 3.28, "X": 3.12, "Y": -0.86, "H": -0.67}, "Y's_neighbours_Å": "Si 1.58", "gap_at_Γ_eV": {"r²SCAN+rVV10": 4.69, "PBE0-D3(BJ)": 6.41}}, "atoms_about_M_at_the_top_Å": "Si(M) 0.00 0.00 0.00; O -1.11 -0.04 -1.17; O -0.18 -1.19 1.09; O -0.32 1.46 0.63; H(H) 1.52 -0.40 -0.54; F(Y) 1.07 -1.36 -1.20; Si(X) 2.50 0.71 0.37; Si 0.52 -2.61 1.39; O 1.38 1.23 -2.46; O 2.39 2.29 0.68; O 3.03 -0.02 1.70; O 3.42 0.46 -0.97; O 0.45 -3.74 0.24; Si 3.01 1.09 -2.42", "rates": {"25 °C": {"log10_prefactor_per_s": 13.6, "log10_rate_once_there_per_s": -14.6, "log10_rate_at_1_bar_per_s": -14.6, "its_range_over_the_methods": [-17.7, -14.6], "free_energy_of_reaction_eV": -1.48}, "400 °C": {"log10_prefactor_per_s": 12.7, "log10_rate_once_there_per_s": 0.2, "log10_rate_at_1_bar_per_s": -2.8, "its_range_over_the_methods": [-4.7, -2.8], "free_energy_of_reaction_eV": -0.88}, "900 °C": {"log10_prefactor_per_s": 12.4, "log10_rate_once_there_per_s": 5.2, "log10_rate_at_1_bar_per_s": 0.9, "its_range_over_the_methods": [-0.2, 0.9], "free_energy_of_reaction_eV": -0.11}}}}, {"cell": 3, "atoms_M_and_X": [3, 20], "chosen_for": "a low top", "outcome": "The path has 2 saddles. The barrier counts from another minimum of the molecule's, which lies 0.06 eV under the path's start.", "over_the_free_gas_and_the_bare_film_eV": {"before the top": {"r²SCAN+rVV10": -0.53, "r²SCAN": -0.38, "rev-vdW-DF2": -0.39, "PBE0-D3(BJ)": -0.38}, "top": {"r²SCAN+rVV10": 0.98, "r²SCAN": 1.13, "rev-vdW-DF2": 1.1, "PBE0-D3(BJ)": 1.32}, "products": {"r²SCAN+rVV10": -1.62, "r²SCAN": -1.51, "rev-vdW-DF2": -1.32, "PBE0-D3(BJ)": -1.4}}, "barrier_eV": {"r²SCAN+rVV10": 1.51, "r²SCAN": 1.51, "rev-vdW-DF2": 1.5, "PBE0-D3(BJ)": 1.69}, "r²SCAN+rVV10": {"zero-point_energies_to_add_eV": {"before the top": 0.07, "top": -0.03, "products": 0.09}, "top's_imaginary_wavenumber_with_the_rest_of_the_film_held_per_cm": 796, "each_step's_start,_saddle_and_end_over_the_path's_start,_at_the_search's_settings,_eV": [[0.0, 1.41, -1.0], [-0.83, 0.27, -1.14]], "bare_film": {"M's_neighbours_Å": "O 1.62, O 1.63, O 1.65, Si 2.37", "X's_neighbours_Å": "O 1.63, O 1.64, O 1.65, Si 2.37", "angles_at_X_from_M_degrees": [107, 110, 112], "distances_Å": {"M–X": 2.37}, "Bader_charges": {"M": 2.45, "X": 2.54}, "gap_at_Γ_eV": {"r²SCAN+rVV10": 4.81, "PBE0-D3(BJ)": 6.54}}, "before the top": {"distances_Å": {"M–X": 2.36, "M–Y": 2.86, "Y–H": 0.96, "X–H": 3.8}, "Bader_charges": {"M": 2.44, "X": 2.48, "Y": -0.8, "H": 0.75}, "Y's_neighbours_Å": "H 0.96", "gap_at_Γ_eV": {"r²SCAN+rVV10": 4.83, "PBE0-D3(BJ)": 6.56}}, "top": {"distances_Å": {"M–X": 2.78, "M–Y": 2.74, "Y–H": 1.37, "X–H": 1.7}, "Bader_charges": {"M": 3.06, "X": 3.07, "Y": -0.74, "H": -0.59}, "other_bonds_changed": {"made": {"Si(M)–H(H)": 1}}, "gap_at_Γ_eV": {"r²SCAN+rVV10": 4.71, "PBE0-D3(BJ)": 6.38}}, "products": {"distances_Å": {"M–X": 3.61, "M–Y": 1.6, "Y–H": 2.3, "X–H": 1.45}, "Bader_charges": {"M": 3.28, "X": 3.13, "Y": -0.86, "H": -0.67}, "Y's_neighbours_Å": "Si 1.60", "gap_at_Γ_eV": {"r²SCAN+rVV10": 4.85, "PBE0-D3(BJ)": 6.59}}, "atoms_about_M_at_the_top_Å": "Si(M) 0.00 0.00 0.00; O 0.59 1.44 -0.38; O 0.79 -0.60 1.26; O -0.05 -0.86 -1.38; H(H) -1.51 -0.29 0.63; F(Y) -2.01 -1.43 1.21; Si(X) -2.29 1.15 1.07; O -1.98 2.66 0.62; O -2.22 0.95 2.67; O -3.64 0.61 0.37; O -0.55 -0.85 3.60; Si -2.10 -0.36 3.70; Si -4.64 -0.68 0.51; O -4.32 -1.89 -0.52; O -4.69 -1.26 2.01; Si -3.77 -1.90 3.18; O -3.15 -3.36 2.82", "rates": {"25 °C": {"log10_prefactor_per_s": 14.0, "log10_rate_once_there_per_s": -11.6, "log10_rate_at_1_bar_per_s": -11.6, "its_range_over_the_methods": [-16.0, -11.6], "free_energy_of_reaction_eV": -1.12}, "400 °C": {"log10_prefactor_per_s": 13.1, "log10_rate_once_there_per_s": 1.8, "log10_rate_at_1_bar_per_s": -1.4, "its_range_over_the_methods": [-3.9, -1.4], "free_energy_of_reaction_eV": -0.52}, "900 °C": {"log10_prefactor_per_s": 12.9, "log10_rate_once_there_per_s": 6.4, "log10_rate_at_1_bar_per_s": 1.7, "its_range_over_the_methods": [0.3, 1.7], "free_energy_of_reaction_eV": 0.26}}}, "doubts": ["Some of these results are doubtful; see the notes after them."], "notes_on_the_results": {"doubts": ["The path's stretches weren't all joined by saddles' own descents, so it may have a further hump."]}}, {"cell": 3, "atoms_M_and_X": [11, 21], "chosen_for": "being typical", "outcome": "The path has one saddle. The barrier counts from another minimum of the molecule's, which lies 0.11 eV under the path's start. The products' lowest form is 0.35 eV under the path's own end.", "over_the_free_gas_and_the_bare_film_eV": {"before the top": {"r²SCAN+rVV10": -0.54, "r²SCAN": -0.4, "rev-vdW-DF2": -0.45, "PBE0-D3(BJ)": -0.45}, "top": {"r²SCAN+rVV10": 1.22, "r²SCAN": 1.36, "rev-vdW-DF2": 1.27, "PBE0-D3(BJ)": 1.47}, "products": {"r²SCAN+rVV10": -0.95, "r²SCAN": -0.81, "rev-vdW-DF2": -0.67, "PBE0-D3(BJ)": -0.68}}, "barrier_eV": {"r²SCAN+rVV10": 1.75, "r²SCAN": 1.76, "rev-vdW-DF2": 1.72, "PBE0-D3(BJ)": 1.92}, "r²SCAN+rVV10": {"zero-point_energies_to_add_eV": {"before the top": 0.07, "top": -0.03, "products": 0.08}, "top's_imaginary_wavenumber_with_the_rest_of_the_film_held_per_cm": 930, "bare_film": {"M's_neighbours_Å": "O 1.62, O 1.62, O 1.63, Si 2.32", "X's_neighbours_Å": "O 1.62, O 1.62, O 1.63, Si 2.32", "angles_at_X_from_M_degrees": [104, 114, 115], "distances_Å": {"M–X": 2.32}, "Bader_charges": {"M": 2.47, "X": 2.45}, "gap_at_Γ_eV": {"r²SCAN+rVV10": 4.81, "PBE0-D3(BJ)": 6.54}}, "before the top": {"distances_Å": {"M–X": 2.32, "M–Y": 3.57, "Y–H": 0.95, "X–H": 4.67}, "Bader_charges": {"M": 2.54, "X": 2.52, "Y": -0.8, "H": 0.76}, "Y's_neighbours_Å": "H 0.95", "gap_at_Γ_eV": {"r²SCAN+rVV10": 4.8, "PBE0-D3(BJ)": 6.53}}, "top": {"distances_Å": {"M–X": 2.58, "M–Y": 2.01, "Y–H": 1.23, "X–H": 1.76}, "Bader_charges": {"M": 3.09, "X": 2.8, "Y": -0.74, "H": -0.32}, "other_bonds_changed": {"made": {"Si(M)–H(H)": 1}}, "gap_at_Γ_eV": {"r²SCAN+rVV10": 4.87, "PBE0-D3(BJ)": 6.61}}, "products": {"distances_Å": {"M–X": 3.86, "M–Y": 1.58, "Y–H": 4.34, "X–H": 1.47}, "Bader_charges": {"M": 3.27, "X": 3.12, "Y": -0.85, "H": -0.68}, "Y's_neighbours_Å": "Si 1.58", "gap_at_Γ_eV": {"r²SCAN+rVV10": 4.85, "PBE0-D3(BJ)": 6.58}}, "atoms_about_M_at_the_top_Å": "Si(M) 0.00 0.00 0.00; O 0.03 0.97 -1.29; O -0.09 -1.62 -0.11; O -1.51 0.30 0.59; H(H) 1.40 0.36 0.84; F(Y) 2.01 -0.05 -0.14; Si(X) 0.64 0.75 2.39; Si 0.20 -2.75 1.01; Si -2.95 -0.16 0.09; O 1.74 -2.49 1.40; O -0.48 1.82 2.78; O 0.51 -0.54 3.35; O 2.14 1.30 2.57; Si 3.47 0.86 3.38", "rates": {"25 °C": {"log10_prefactor_per_s": 13.6, "log10_rate_once_there_per_s": -16.0, "log10_rate_at_1_bar_per_s": -16.0, "its_range_over_the_methods": [-19.0, -15.7], "free_energy_of_reaction_eV": -0.45}, "400 °C": {"log10_prefactor_per_s": 12.7, "log10_rate_once_there_per_s": -0.5, "log10_rate_at_1_bar_per_s": -3.3, "its_range_over_the_methods": [-5.1, -3.3], "free_energy_of_reaction_eV": 0.15}, "900 °C": {"log10_prefactor_per_s": 12.4, "log10_rate_once_there_per_s": 4.8, "log10_rate_at_1_bar_per_s": 0.6, "its_range_over_the_methods": [-0.4, 0.6], "free_energy_of_reaction_eV": 0.93}}}}], "run_times": ["r²SCAN+rVV10 relaxation of the film alone, in VASP, 3 runs (110 atoms): 232 to 290 s each on 16 vCPUs (AMD EPYC, Intel Xeon).", "a search for the reaction's paths with the learned potential PET-MAD and D3(BJ), 3 runs (112 atoms): 5,035 to 8,915 s each on 8 vCPUs (AMD EPYC).", "r²SCAN+rVV10 search for the saddle and its two sides, in VASP, with the learned potential PET-MAD choosing the steps, 6 runs (112 atoms): 2,006 to 4,155 s each on 16 vCPUs (AMD EPYC, Intel Xeon).", "r²SCAN+rVV10 relaxation of the products, in VASP, with the learned potential PET-MAD choosing the steps, 6 runs (112 atoms): 224 to 436 s each on 16 vCPUs (AMD EPYC).", "single points in r²SCAN+rVV10, then rev-vdW-DF2, then r²SCAN, then PBE0-D3(BJ), in VASP, 22 runs (2 to 112 atoms): 238 to 1,956 s each on 16 vCPUs (AMD EPYC, Intel Xeon).", "r²SCAN+rVV10 vibrations of the reacting atoms, by finite differences, in VASP, 24 runs (110 to 112 atoms): 563 to 1,792 s each on 16 vCPUs (AMD EPYC, Intel Xeon).", "r²SCAN+rVV10 single points with no spin, opposed spins and as a triplet, in VASP, 12 runs (112 atoms): 410 to 1,050 s each on 16 vCPUs (AMD EPYC, Intel Xeon).", "r²SCAN+rVV10 relaxation of the film once the gas is taken out, in VASP, with the learned potential PET-MAD choosing the steps, 6 runs (110 atoms): 237 to 423 s each on 16 vCPUs (AMD EPYC).", "r²SCAN+rVV10 relaxation and vibrations of the free gas, in VASP (2 atoms): 341 s on 16 vCPUs (Intel Xeon)."]}